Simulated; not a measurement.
{"formula": "La2NiSn2", "space_group": "C2/m", "property": "Bader charges", "method": {"name": "r²SCAN, with Bader's analysis of the density", "program": "our DFT code", "known_error": "In our tests on over 100 crystals, our DFT code's and VASP's mean charges of an element differed by 0.01 e in the median, and by about 0.3 e at most, in perchlorates, where our DFT code's match a calculation with all the electrons."}, "notes": ["Sites are numbered by element in the order of the structure's list, and are given only where an element's atoms differ by 0.05 e or more.", "A Bader charge is not an oxidation state: in a salt it's usually smaller, and in an alloy it also counts how the atoms share the space.", "Our own script averages the atoms' charges, and gives any maximum of the density on a bond between two like atoms of a non-metal or metalloid to those atoms.", "Electrons between the atoms, as in an electride, count as an atom's unless the density has a maximum there.", "The values leave out spin–orbit coupling."], "structure": {"cell": {"a": 11.703, "b": 4.461, "c": 11.912, "beta": 117.7}, "sites": [["La", "4i", 0.0915, 0, 0.3898], ["La", "4i", 0.298, 0, 0.8556], ["Ni", "4i", 0.4443, 0, 0.1983], ["Sn", "4i", 0.0488, 0, 0.9095], ["Sn", "4i", 0.3737, 0, 0.3782]], "relaxed_in": "r²SCAN", "starting_structure": "a calculated one from the Alexandria database"}, "values": {"mean_charges_e": {"La": 1.43, "Ni": -0.73, "Sn": -1.06}, "charges_of_unlike_sites_e": {"La1": 1.37, "La2": 1.49, "Sn1": -0.91, "Sn2": -1.22}, "mean_basin_volumes_Å3": {"La": 25.0, "Ni": 20.9, "Sn": 33.4}}, "ground_state": {"method": "r²SCAN", "program": "our DFT code", "energy_above_hull_meV_per_atom": 31, "magnetic_order": "none"}, "run_times": {"this_property": ["Our DFT code, r²SCAN single point with Bader charges (10 atoms, 400 k-points): 23 s on 16 vCPUs (AMD EPYC)."]}}